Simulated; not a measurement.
{"formula": "Zr2ON2", "space_group": "P1", "property": "electronic permittivity and Born charges", "method": {"name": "HSE06 perturbation theory, with the ions held, on the structure from r²SCAN", "program": "dft", "known_error": "In our tests of HSE06 on 19 crystals without moments, the electronic permittivity was typically 2% from the measured one, and at worst 35% too low."}, "notes": ["The indices and the reflectance, at normal incidence, hold well below the gap and above the vibrations, and the polarisability is by Clausius and Mossotti's relation. A single permittivity is a mean over directions, and the single index and the reflectance follow from the mean electronic permittivity. The principal indices are listed lowest first, and the birefringence is their spread.", "Tensors have x along a and y in the plane of a and b, and a Born tensor is that of the atom at its site's listed position, with a row for each direction of the field. An element's sites are numbered in the structure's order.", "The structure's stability wasn't tested in HSE06.", "The remaining notes are on the crystal's structure and ground state.", "The gap in r²SCAN is typically 20 to 30% too narrow, by our tests."], "values": {"electronic_permittivity": 6.46, "refractive_index": 2.54, "principal_refractive_indices": [2.522, 2.538, 2.563], "birefringence": 0.041, "reflectance_below_the_gap": 0.189, "electronic_polarisability_Å3_per_formula_unit": 10.1, "electronic_permittivity_tensor": [[6.42, 0.03, -0.02], [0.03, 6.52, 0.08], [-0.02, 0.08, 6.43]], "born_charges_e": [{"site": "Zr1", "mean": 4.91, "tensor": [[4.79, 0.66, 0.37], [0.66, 5.06, 0.64], [0.18, 0.25, 4.89]]}, {"site": "Zr2", "mean": 5.31, "tensor": [[4.51, -0.42, -0.43], [-0.36, 6.52, -0.77], [-0.43, -0.55, 4.9]]}, {"site": "Zr3", "mean": 4.77, "tensor": [[5.29, 0.02, -0.66], [0.02, 4.24, -0.07], [-0.78, -0.18, 4.78]]}, {"site": "Zr4", "mean": 5.11, "tensor": [[5.82, -0.89, -0.08], [-0.95, 4.94, -0.49], [0.4, -0.53, 4.57]]}, {"site": "Zr5", "mean": 5.43, "tensor": [[5.81, 0.99, -0.18], [1.12, 4.09, 0.5], [0.05, 0.44, 6.38]]}, {"site": "Zr6", "mean": 5.25, "tensor": [[6.17, -0.67, -0.34], [-0.64, 5.68, -0.76], [-0.53, -0.7, 3.92]]}, {"site": "Zr7", "mean": 5.06, "tensor": [[5.03, -0.16, 0.45], [-0.22, 5.18, -0.43], [0.45, -0.31, 4.96]]}, {"site": "Zr8", "mean": 4.99, "tensor": [[5.5, 0.3, -0.89], [0.34, 4.88, -0.06], [-0.82, -0.29, 4.58]]}, {"site": "Zr9", "mean": 5.34, "tensor": [[5.81, 0.36, 0.79], [0.56, 4.76, 0.98], [0.83, 1.0, 5.46]]}, {"site": "Zr10", "mean": 4.91, "tensor": [[4.57, 0.62, -0.34], [0.53, 5.33, -0.53], [-0.35, -0.18, 4.83]]}, {"site": "Zr11", "mean": 5.02, "tensor": [[4.88, -0.16, -0.17], [-0.2, 5.38, 0.7], [0.09, 0.71, 4.8]]}, {"site": "Zr12", "mean": 5.04, "tensor": [[4.93, -0.19, 0.43], [-0.11, 4.69, -0.1], [0.37, -0.16, 5.51]]}, {"site": "Zr13", "mean": 5.23, "tensor": [[5.54, -0.38, 0.87], [-0.57, 5.85, 0.66], [0.84, 0.76, 4.29]]}, {"site": "Zr14", "mean": 5.42, "tensor": [[3.57, 0.1, -0.07], [-0.05, 6.66, 0.14], [-0.09, -0.14, 6.03]]}, {"site": "Zr15", "mean": 5.12, "tensor": [[4.74, 0.52, 0.29], [0.75, 4.24, -0.31], [0.05, -0.19, 6.4]]}, {"site": "Zr16", "mean": 5.22, "tensor": [[5.02, -0.45, -0.37], [-0.4, 5.29, 0.44], [-0.23, 0.7, 5.36]]}, {"site": "O1", "mean": -2.96, "tensor": [[-2.38, 0.09, 0.11], [-0.2, -3.9, -0.07], [0.07, 0.34, -2.6]]}, {"site": "O2", "mean": -2.91, "tensor": [[-2.97, -0.2, -0.69], [-0.07, -2.49, -0.08], [-0.71, 0.03, -3.26]]}, {"site": "O3", "mean": -2.94, "tensor": [[-2.95, 0.62, -0.39], [0.51, -3.25, 0.36], [-0.18, 0.28, -2.61]]}, {"site": "O4", "mean": -2.95, "tensor": [[-3.86, -0.71, 0.24], [-0.36, -2.54, -0.07], [0.05, -0.06, -2.45]]}, {"site": "O5", "mean": -2.93, "tensor": [[-2.31, -0.17, -0.03], [-0.08, -3.21, 0.62], [-0.26, 0.42, -3.27]]}, {"site": "O6", "mean": -2.99, "tensor": [[-3.68, 0.28, 0.48], [0.05, -2.46, 0.01], [0.16, -0.13, -2.82]]}, {"site": "O7", "mean": -2.94, "tensor": [[-3.6, 0.33, -0.47], [0.22, -2.84, 0], [-0.22, 0, -2.39]]}, {"site": "O8", "mean": -3.03, "tensor": [[-2.89, 0.25, 0.57], [0.02, -2.67, 0.6], [0.47, 0.15, -3.54]]}, {"site": "N1", "mean": -3.64, "tensor": [[-3.62, 0.63, 0.25], [0.48, -4.0, -0.78], [0.21, -0.52, -3.3]]}, {"site": "N2", "mean": -3.72, "tensor": [[-4.04, -0.43, 0.2], [-0.31, -3.59, -0.09], [0.04, -0.09, -3.52]]}, {"site": "N3", "mean": -3.68, "tensor": [[-3.75, 0.3, 0.04], [0.23, -4.06, 0.32], [0.32, 0.07, -3.23]]}, {"site": "N4", "mean": -3.68, "tensor": [[-3.14, -0.3, -0.13], [-0.34, -3.82, -0.21], [0.23, -0.09, -4.08]]}, {"site": "N5", "mean": -3.57, "tensor": [[-3.53, 0.2, -0.32], [-0.06, -3.08, -0.26], [-0.54, -0.17, -4.1]]}, {"site": "N6", "mean": -3.63, "tensor": [[-3.33, 0, 0.32], [-0.14, -4.39, -0.02], [0.2, 0.05, -3.17]]}, {"site": "N7", "mean": -3.66, "tensor": [[-3.05, 0.21, -0.07], [0.28, -3.52, -0.67], [0.18, -0.63, -4.41]]}, {"site": "N8", "mean": -3.66, "tensor": [[-3.95, 0.13, 0.18], [0.37, -3.51, -0.59], [0.09, -0.43, -3.52]]}, {"site": "N9", "mean": -3.61, "tensor": [[-3.47, -0.41, 0.14], [-0.39, -3.33, 0.27], [0.03, -0.13, -4.04]]}, {"site": "N10", "mean": -3.69, "tensor": [[-3.77, -0.56, -0.3], [-0.24, -3.75, -0.34], [-0.51, -0.77, -3.55]]}, {"site": "N11", "mean": -3.67, "tensor": [[-3.59, -0.47, 0.44], [-0.49, -3.79, 0.32], [0.69, 0.81, -3.63]]}, {"site": "N12", "mean": -3.76, "tensor": [[-3.82, -0.23, 0.21], [-0.22, -3.74, 0.1], [0.33, 0.31, -3.71]]}, {"site": "N13", "mean": -3.68, "tensor": [[-3.81, 0, -0.55], [0.08, -4.03, 0.02], [-0.19, -0.07, -3.18]]}, {"site": "N14", "mean": -3.6, "tensor": [[-3.62, 0.54, 0.47], [0.21, -3.63, 0.11], [0.36, 0.13, -3.55]]}, {"site": "N15", "mean": -3.67, "tensor": [[-3.59, -0.33, -0.06], [-0.33, -3.64, -0.42], [-0.18, -0.6, -3.77]]}, {"site": "N16", "mean": -3.58, "tensor": [[-3.25, -0.04, -0.32], [0.31, -3.53, 0.34], [-0.66, 0.48, -3.94]]}]}, "structure": {"cell": {"a": 8.772, "b": 8.777, "c": 8.796, "alpha": 109.43, "beta": 109.42, "gamma": 109.43}, "sites": [["Zr", "1a", 0, 0, 0], ["Zr", "1a", 0.0034, 0.5009, 0.4927], ["Zr", "1a", 0.0417, 0.7843, 0.3204], ["Zr", "1a", 0.2204, 0.7494, 0.0427], ["Zr", "1a", 0.2468, 0.0384, 0.7793], ["Zr", "1a", 0.255, 0.5306, 0.274], ["Zr", "1a", 0.2833, 0.3145, 0.5337], ["Zr", "1a", 0.4686, 0.2919, 0.2493], ["Zr", "1a", 0.5011, 0.0689, 0.5691], ["Zr", "1a", 0.5083, 0.5642, 0.0707], ["Zr", "1a", 0.5472, 0.7828, 0.8189], ["Zr", "1a", 0.7258, 0.2554, 0.0321], ["Zr", "1a", 0.7561, 0.5425, 0.7958], ["Zr", "1a", 0.7682, 0.0334, 0.2855], ["Zr", "1a", 0.7939, 0.8163, 0.5347], ["Zr", "1a", 0.9738, 0.2852, 0.7532], ["O", "1a", 0.2691, 0.9977, 0.0209], ["O", "1a", 0.2881, 0.5862, 0.5601], ["O", "1a", 0.4779, 0.9811, 0.7651], ["O", "1a", 0.4828, 0.814, 0.0487], ["O", "1a", 0.5336, 0.2929, 0.51], ["O", "1a", 0.7093, 0.0237, 0.5082], ["O", "1a", 0.7205, 0.2746, 0.3046], ["O", "1a", 0.9924, 0.5461, 0.7497], ["N", "1a", 0.0186, 0.7618, 0.5628], ["N", "1a", 0.0258, 0.2645, 0.5219], ["N", "1a", 0.0286, 0.0806, 0.7959], ["N", "1a", 0.2144, 0.2612, 0.255], ["N", "1a", 0.222, 0.4937, 0.0114], ["N", "1a", 0.2513, 0.0718, 0.5507], ["N", "1a", 0.3071, 0.8094, 0.3191], ["N", "1a", 0.4964, 0.303, 0.0142], ["N", "1a", 0.5145, 0.5245, 0.8152], ["N", "1a", 0.528, 0.5654, 0.3303], ["N", "1a", 0.7394, 0.7598, 0.7379], ["N", "1a", 0.7636, 0.3014, 0.8239], ["N", "1a", 0.7889, 0.7995, 0.2727], ["N", "1a", 0.7944, 0.0447, 0.0563], ["N", "1a", 0.9824, 0.4986, 0.2432], ["N", "1a", 0.984, 0.7709, 0.0531]], "relaxed_in": "r²SCAN", "starting_structure": "a calculated one from the Materials Project"}, "ground_state": {"method": "r²SCAN", "program": "dft", "energy_above_hull_meV_per_atom": 0, "magnetic_order": "none"}, "run_times": {"this_property": ["HSE06 single point (40 atoms, 2×2×2 k-mesh): 39 s on 16 vCPUs (Intel Xeon).", "HSE06 DFPT permittivity and Born charges with their ground state (40 atoms, 2×2×2 k-mesh, further k-points of its own for the field's response): 4.8 min on 32 vCPUs (Intel Xeon).", "Together these used 2.7 vCPU-hours."]}}